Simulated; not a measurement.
{"formula": "ScHf5Fe6", "space_group": "Immm", "property": "electric field gradients and quadrupole couplings", "method": {"name": "r²SCAN", "program": "dft", "known_error": "In our tests on 74 crystals, 83 quadrupole couplings of various elements lay typically 10% from the measured ones, and within 25% four times in five, though small ones can be far off."}, "notes": ["Spin–orbit coupling is left out, which can move the gradients at and beside Hf. In our tests it moved some heavy elements' by next to nothing, and Bi's in Bi₂Se₃ by over half.", "The remaining notes are on the crystal's structure and ground state.", "r²SCAN puts the magnetic metals Cr, Fe and Co too low in energy beside many of their compounds, so one that has been made can seem unstable, most of all where that element is among its competing phases."], "caution": "Some of these results are doubtful; see the notes after them.", "values": {"sites": null}, "structure": {"cell": {"a": 4.408, "b": 6.235, "c": 13.224}, "sites": [["Sc", "2a", 0, 0, 0], ["Hf", "2d", 0.5, 0, 0.5], ["Hf", "4i", 0, 0, 0.3331], ["Hf", "4j", 0.5, 0, 0.1647], ["Fe", "4h", 0, 0.2457, 0.5], ["Fe", "8l", 0, 0.2522, 0.1683]], "relaxed_in": "r²SCAN", "starting_structure": "a calculated one from the Alexandria database"}, "ground_state": {"method": "r²SCAN", "program": "dft", "energy_above_hull_meV_per_atom": 95, "magnetic_order": "none"}, "notes_on_the_results": {"notes": ["The gradients are for atoms at rest. Vzz is the tensor's principal value of largest size, in 10²¹ V/m², and η its asymmetry. C_Q is the size of eQVzz/h, for ⁴⁵Sc, which has spin 7/2 and Q = −220 mb (Stone, IAEA, INDC(NDS)-0833, 2021). A site's number counts its element's sites in the structure's order. None is given as a value, since a gradient at Sc didn't settle.", "The gradient at Sc didn't settle, since its Vzz of about +0.13 changes by 0.04 on a coarser mesh of k-points.", "Vzz at other sites: Hf1 +3.15, Hf2 +0.35, Hf3 −1.66, Fe1 −0.39, Fe2 +0.17. Vzz at Hf2 and Fe2 is unsure, since it changes much with the k-points.", "At another element's site that isn't called unsure, a coarser mesh of k-points may change the gradient by up to a quarter, or by 0.04 × 10²¹ V/m² where it is small."]}, "run_times": {"this_property": ["r²SCAN single point with electric field gradients (12 atoms, 1,080 k-points): 32 s on 16 vCPUs (AMD EPYC).", "r²SCAN single point with electric field gradients (12 atoms, 480 k-points): 65 s on 4 vCPUs (AMD EPYC).", "Together these used 13 vCPU-minutes."]}}